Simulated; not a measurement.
{"material": "amorphous Nd₀.₆Sc₀.₄O₁.₂₉N₀.₁₄ on monolayer WSe₂", "family": "amorphous insulators on monolayer channels", "design": {"channel": "WSe2", "host": "Nd", "guest": "Sc", "share": 0.4, "nitrogen": 0.1}, "what": "one periodic stack of amorphous Nd₀.₆Sc₀.₄O₁.₂₉N₀.₁₄ and monolayer WSe₂, with two interfaces", "formula": "Nd30Sc20W12H8N8O67Se24", "method": "A stack is periodic, with one perfect trigonal prismatic sheet of 12 formula units between the two faces of a film of the insulator. The film was melted and quenched alone by the learned potential PET-MAD, with every mass set to 25 u, and four hydrogens on each face, which extra anions balance (two H₂O in an oxide). Restraints kept it within 21 Å, the anions apart, and each hydrogen on an anion near its face. That potential, with D3's dispersion, laid the sheet on the film and set the stack's height. Then r²SCAN+rVV10 relaxed its atoms for up to about eight steps at Γ, and r²SCAN at one other k-point lined up the sheet and the film's middle by the potentials at their atoms. The insulator's edges are medians over 6 cells of the glass alone, which PET-MAD quenched and r²SCAN relaxed. They are from PBE0 with 1/ε∞ of exact exchange, in one snapshot of PET-MAD's zero-point and 300 K vibrations. The sheet is cut from the 2H crystal, as r²SCAN+rVV10 relaxes that. Its edges are the free sheet's in HSE06, each moved as spin–orbit coupling moves r²SCAN's. The code is our DFT code, but for the crystal, the spin–orbit shifts and the glass's ε∞, which are VASP's.", "check_against_measurements": {"summary": "This method failed its check, against 20 barriers for holes by photoemission on MoS₂ and WS₂ of one or more layers. A change of insulator was 1.31 eV off (root mean square), where 0.5 was allowed and predicting no change gives 1.28. The values were 1.0 eV off, and the worst, one each of TiO₂ and ZnO, 2.5 eV. Three changes of channel on silica were 0.95 eV off, against 0.57. Six conduction edges by internal photoemission were from 0.4 eV too low to 1.4 eV too high. These figures are from before hydrogen was tethered to the anions in the melt. The channel's gap, which the barrier for electrons subtracts, is unchecked, as are the density, the permittivity and the bonds.", "properties": {}}, "known_limit": "Where our DFT code holds a lanthanide's 4f shell in the core, it uses pslibrary's PAW files with an added f projector. That projector was set by agreement with VASP, so a repeat in VASP isn't wholly independent.", "caveats": ["The barriers rest on the dipoles of the film's faces, which the potential and the assumed amount of hydrogen set, and the standard errors leave that out. The potential feels no long-range field, and nothing keeps a film unpolarised. So a stack's barriers are for the film's middle, between faces whose own can differ by 2 eV. An insulator that is grown on a sheet may meet it quite differently, and its screening of the sheet's gap isn't included.", "A stack has a gap if r²SCAN gives it over 0.3 eV at its one k-point. The others are averaged in, and the mean is unsound if they are the majority.", "The learned potential treated Nd as La. DFT has Nd with its 4f shell in the core, so the edges leave out any 4f levels.", "By our own rule, a cell is partly crystallised if its cations' strongest Bragg peak is over half a perfect crystal's. Glassy ones have 0.15 to 0.4 of it, and some lie between.", "The hybrid's gaps of these glasses can miss those of real films by about 2 eV either way. Silica's is 9.9 eV against a measured 8.9 (Afanas'ev and Stesmans, 2000).", "The quick quench leaves defects in some films, such as molecules of water, or silicon with under four anions."], "this_stack": {"electron_barrier_ev": 2.701, "hole_barrier_ev": -0.272, "r2scan_gap_at_one_k_point_ev": 0.668}, "mean_of_all_stacks": {"electron_barrier_ev": 2.595, "hole_barrier_ev": -0.166, "percent_with_a_gap": 86.667}, "partly_crystallised": false, "strongest_bragg_peak_of_the_cations": 0.286, "closest_pair_across_without_hydrogen": {"atoms": "Se–O", "angstrom": 3.12}, "hydrogens_on_no_anion": 0, "oxygens_with_two_or_more_hydrogens": 0, "quench_ps": 14.4, "structure_from_learned_potential": {"lattice_angstrom": [[11.424, 0.0, 0.0], [-5.712, 9.894, 0.0], [0.0, 0.0, 26.265]], "sites_fractional": [["W", 0.1883, 0.682, 0.0579], ["Se", 0.8545, 0.3465, 0.9943], ["Se", 0.8564, 0.3497, 0.1215], ["W", 0.3565, 0.0182, 0.0592], ["Se", 0.0231, 0.6827, 0.9939], ["Se", 0.02, 0.6809, 0.1199], ["W", 0.1889, 0.1817, 0.0583], ["Se", 0.8563, 0.8501, 0.9946], ["Se", 0.8549, 0.8473, 0.1216], ["W", 0.357, 0.5164, 0.0573], ["Se", 0.022, 0.181, 0.9953], ["Se", 0.0228, 0.1829, 0.1217], ["W", 0.5258, 0.8514, 0.0594], ["Se", 0.1888, 0.5159, 0.9951], ["Se", 0.1903, 0.5155, 0.1203], ["W", 0.5229, 0.3477, 0.0579], ["Se", 0.1905, 0.016, 0.9949], ["Se", 0.1877, 0.0154, 0.1217], ["W", 0.6895, 0.6824, 0.0577], ["Se", 0.3557, 0.3475, 0.9948], ["Se", 0.357, 0.3506, 0.1205], ["W", 0.8551, 0.0153, 0.0588], ["Se", 0.5237, 0.6859, 0.9954], ["Se", 0.5221, 0.6816, 0.1212], ["W", 0.6888, 0.182, 0.0589], ["Se", 0.3587, 0.8515, 0.9974], ["Se", 0.3551, 0.8488, 0.1214], ["W", 0.8556, 0.5141, 0.0571], ["Se", 0.5227, 0.1812, 0.9949], ["Se", 0.5227, 0.1834, 0.1228], ["W", 0.0226, 0.8496, 0.0577], ["Se", 0.6886, 0.5146, 0.9944], ["Se", 0.6897, 0.5148, 0.1204], ["W", 0.0212, 0.3482, 0.0579], ["Se", 0.6896, 0.0163, 0.9953], ["Se", 0.6909, 0.0168, 0.123], ["Sc", 0.1213, 0.0843, 0.2635], ["Sc", 0.405, 0.7125, 0.4791], ["Nd", 0.5242, 0.5388, 0.7151], ["Nd", 0.9855, 0.8683, 0.5269], ["O", 0.3854, 0.9505, 0.3608], ["O", 0.9162, 0.0686, 0.3795], ["O", 0.1939, 0.3652, 0.8868], ["N", 0.4036, 0.8769, 0.2566], ["Nd", 0.9729, 0.3948, 0.6736], ["Nd", 0.2757, 0.6312, 0.7433], ["Nd", 0.7028, 0.6498, 0.8683], ["Sc", 0.6735, 0.1449, 0.6061], ["O", 0.6282, 0.0371, 0.7899], ["Nd", 0.8248, 0.5834, 0.6121], ["O", 0.1216, 0.1264, 0.456], ["O", 0.3966, 0.265, 0.4996], ["O", 0.6752, 0.4686, 0.4588], ["Sc", 0.562, 0.012, 0.4018], ["Nd", 0.1899, 0.2573, 0.7037], ["N", 0.1206, 0.3937, 0.385], ["O", 0.3925, 0.5268, 0.4681], ["O", 0.7639, 0.3386, 0.6325], ["O", 0.9089, 0.77, 0.7252], ["Sc", 0.3902, 0.7758, 0.3265], ["O", 0.8888, 0.5754, 0.3719], ["N", 0.6708, 0.9678, 0.6224], ["Sc", 0.1152, 0.4135, 0.3044], ["O", 0.3292, 0.5531, 0.3087], ["O", 0.3361, 0.7899, 0.6227], ["O", 0.7326, 0.1655, 0.3805], ["Sc", 0.2547, 0.3176, 0.4836], ["O", 0.8264, 0.0146, 0.7414], ["O", 0.9033, 0.2266, 0.8385], ["Sc", 0.2369, 0.8197, 0.566], ["O", 0.0669, 0.7827, 0.6041], ["Nd", 0.3993, 0.0732, 0.2882], ["O", 0.1821, 0.9397, 0.255], ["Sc", 0.8365, 0.7797, 0.2533], ["O", 0.5501, 0.5654, 0.3632], ["O", 0.945, 0.0314, 0.562], ["O", 0.357, 0.6899, 0.4021], ["O", 0.5055, 0.7096, 0.5439], ["O", 0.0893, 0.0243, 0.6964], ["O", 0.4793, 0.1909, 0.8306], ["Nd", 0.1224, 0.6008, 0.4062], ["O", 0.9421, 0.6789, 0.2612], ["Sc", 0.6137, 0.2935, 0.6886], ["O", 0.5772, 0.3314, 0.3034], ["O", 0.7631, 0.3161, 0.7394], ["Nd", 0.1366, 0.8397, 0.6928], ["N", 0.6453, 0.6368, 0.2351], ["Sc", 0.4971, 0.9003, 0.6696], ["Nd", 0.4024, 0.9618, 0.8065], ["O", 0.0836, 0.349, 0.5013], ["O", 0.0611, 0.7953, 0.4354], ["O", 0.8018, 0.1837, 0.5377], ["Sc", 0.348, 0.5007, 0.3878], ["N", 0.3298, 0.3112, 0.3968], ["Nd", 0.3937, 0.3473, 0.8366], ["O", 0.4806, 0.5356, 0.8892], ["O", 0.9271, 0.9838, 0.2465], ["O", 0.9049, 0.3199, 0.2971], ["O", 0.9073, 0.5934, 0.5276], ["O", 0.1025, 0.2346, 0.2969], ["O", 0.2712, 0.814, 0.885], ["O", 0.1555, 0.1929, 0.7958], ["Nd", 0.8242, 0.0911, 0.3088], ["Sc", 0.1067, 0.3411, 0.815], ["Nd", 0.5435, 0.3549, 0.391], ["O", 0.31, 0.4721, 0.7933], ["N", 0.6087, 0.5082, 0.7955], ["Sc", 0.027, 0.2377, 0.569], ["O", 0.0615, 0.4468, 0.5919], ["Nd", 0.283, 0.0533, 0.4504], ["Nd", 0.6638, 0.2868, 0.5054], ["O", 0.7659, 0.8417, 0.8247], ["Nd", 0.9844, 0.9503, 0.7838], ["O", 0.323, 0.2288, 0.2382], ["O", 0.3483, 0.8658, 0.7262], ["O", 0.238, 0.3123, 0.5688], ["Nd", 0.6994, 0.7895, 0.3902], ["O", 0.2346, 0.9812, 0.5345], ["O", 0.5412, 0.1002, 0.6674], ["Nd", 0.5987, 0.5729, 0.5177], ["O", 0.1695, 0.6878, 0.3218], ["Nd", 0.9211, 0.2364, 0.4368], ["O", 0.9251, 0.4464, 0.4558], ["Nd", 0.0465, 0.8154, 0.3447], ["O", 0.0195, 0.3143, 0.7472], ["Nd", 0.8618, 0.9591, 0.6568], ["Nd", 0.3043, 0.562, 0.5965], ["N", 0.2231, 0.6772, 0.5118], ["Sc", 0.8111, 0.1782, 0.7683], ["Nd", 0.8203, 0.4594, 0.297], ["Nd", 0.7053, 0.9262, 0.5397], ["O", 0.1754, 0.0569, 0.3378], ["O", 0.1387, 0.5657, 0.8266], ["O", 0.5976, 0.8926, 0.3449], ["Sc", 0.036, 0.5056, 0.5229], ["O", 0.0516, 0.608, 0.7107], ["O", 0.9951, 0.2026, 0.6461], ["O", 0.7806, 0.7484, 0.5808], ["O", 0.5441, 0.7692, 0.7147], ["O", 0.9018, 0.6491, 0.8462], ["O", 0.7916, 0.7467, 0.4679], ["O", 0.4474, 0.7721, 0.8156], ["O", 0.5819, 0.8969, 0.459], ["Sc", 0.0935, 0.7094, 0.8438], ["O", 0.4269, 0.2987, 0.683], ["O", 0.5189, 0.1504, 0.4387], ["Sc", 0.8707, 0.6089, 0.45], ["O", 0.1512, 0.8604, 0.7953], ["Nd", 0.1669, 0.7374, 0.2311], ["O", 0.5258, 0.1288, 0.5607], ["Sc", 0.1328, 0.1887, 0.3747], ["Nd", 0.4685, 0.4706, 0.2776], ["O", 0.6983, 0.5055, 0.6875], ["O", 0.8388, 0.7995, 0.3281], ["Nd", 0.8327, 0.5543, 0.7618], ["Sc", 0.6379, 0.8689, 0.78], ["O", 0.6041, 0.4205, 0.5715], ["N", 0.2921, 0.496, 0.6788], ["O", 0.0952, 0.5019, 0.2344], ["Nd", 0.3844, 0.2155, 0.5852], ["Nd", 0.3392, 0.6186, 0.8779], ["H", 0.4688, 0.8806, 0.2291], ["H", 0.337, 0.2251, 0.2021], ["H", 0.629, 0.6279, 0.1967], ["H", 0.0415, 0.4322, 0.2103], ["H", 0.1454, 0.3113, 0.9158], ["H", 0.2848, 0.8586, 0.9174], ["H", 0.5734, 0.2485, 0.822], ["H", 0.8583, 0.1925, 0.8703]]}, "structure_after_r2scan": {"lattice_angstrom": [[11.424, 0.0, 0.0], [-5.712, 9.894, 0.0], [0.0, 0.0, 26.265]], "sites_fractional": [["W", 0.2178, 0.7129, 0.0574], ["Se", 0.883, 0.3781, 0.9939], ["Se", 0.8836, 0.3803, 0.1215], ["W", 0.3827, 0.0467, 0.0584], ["Se", 0.0501, 0.7131, 0.9939], ["Se", 0.0491, 0.7116, 0.1205], ["W", 0.217, 0.2134, 0.0584], ["Se", 0.8837, 0.88, 0.9937], ["Se", 0.8813, 0.8764, 0.1217], ["W", 0.3833, 0.5455, 0.0567], ["Se", 0.0487, 0.2113, 0.9954], ["Se", 0.0494, 0.2131, 0.1221], ["W", 0.5509, 0.8807, 0.0581], ["Se", 0.2164, 0.5464, 0.9934], ["Se", 0.2187, 0.5465, 0.1209], ["W", 0.5505, 0.3805, 0.0572], ["Se", 0.2166, 0.0469, 0.9945], ["Se", 0.2151, 0.0456, 0.1218], ["W", 0.717, 0.7116, 0.0568], ["Se", 0.3826, 0.3779, 0.9936], ["Se", 0.385, 0.3815, 0.1214], ["W", 0.8821, 0.0444, 0.0586], ["Se", 0.5499, 0.7142, 0.9936], ["Se", 0.5502, 0.7122, 0.1203], ["W", 0.7169, 0.2128, 0.0582], ["Se", 0.3851, 0.8818, 0.9952], ["Se", 0.3831, 0.8794, 0.1217], ["W", 0.8819, 0.5448, 0.0569], ["Se", 0.5498, 0.2122, 0.9944], ["Se", 0.5501, 0.2142, 0.1217], ["W", 0.0491, 0.8797, 0.0577], ["Se", 0.7164, 0.5453, 0.9926], ["Se", 0.717, 0.5462, 0.121], ["W", 0.0503, 0.3802, 0.0579], ["Se", 0.7174, 0.0466, 0.9945], ["Se", 0.7165, 0.0461, 0.1223], ["Sc", 0.0873, 0.0573, 0.2663], ["Sc", 0.3991, 0.7067, 0.478], ["Nd", 0.5145, 0.5245, 0.712], ["Nd", 0.9831, 0.8722, 0.5254], ["O", 0.3839, 0.9638, 0.373], ["O", 0.8903, 0.049, 0.3896], ["O", 0.1975, 0.3549, 0.8828], ["N", 0.3824, 0.8876, 0.2641], ["Nd", 0.9679, 0.3858, 0.6712], ["Nd", 0.2756, 0.6228, 0.739], ["Nd", 0.6997, 0.6325, 0.8579], ["Sc", 0.6708, 0.1375, 0.6021], ["O", 0.6256, 0.0295, 0.786], ["Nd", 0.8233, 0.5903, 0.6139], ["O", 0.1197, 0.1153, 0.4601], ["O", 0.4031, 0.2719, 0.4972], ["O", 0.6744, 0.4869, 0.4601], ["Sc", 0.574, 0.0359, 0.4061], ["Nd", 0.1821, 0.245, 0.6997], ["N", 0.1013, 0.3825, 0.3836], ["O", 0.3928, 0.5233, 0.4667], ["O", 0.7662, 0.3362, 0.6266], ["O", 0.9068, 0.7545, 0.7177], ["Sc", 0.3878, 0.8056, 0.3372], ["O", 0.8955, 0.5627, 0.3784], ["N", 0.6675, 0.9604, 0.6185], ["Sc", 0.1022, 0.3845, 0.3028], ["O", 0.3063, 0.501, 0.3056], ["O", 0.3273, 0.7792, 0.6208], ["O", 0.741, 0.1891, 0.3761], ["Sc", 0.2546, 0.3169, 0.4832], ["O", 0.8246, 0.005, 0.7364], ["O", 0.9029, 0.2137, 0.8343], ["Sc", 0.2304, 0.8136, 0.5642], ["O", 0.0614, 0.7725, 0.6024], ["Nd", 0.361, 0.0698, 0.3001], ["O", 0.1355, 0.9119, 0.2603], ["Sc", 0.8215, 0.7535, 0.2599], ["O", 0.5397, 0.5576, 0.3634], ["O", 0.9396, 0.0303, 0.5593], ["O", 0.3509, 0.6795, 0.3996], ["O", 0.4963, 0.7072, 0.5432], ["O", 0.0873, 0.0115, 0.6927], ["O", 0.4531, 0.1636, 0.8317], ["Nd", 0.1143, 0.5823, 0.4082], ["O", 0.9152, 0.639, 0.271], ["Sc", 0.6143, 0.2875, 0.6832], ["O", 0.5561, 0.3091, 0.3124], ["O", 0.7688, 0.3125, 0.7329], ["Nd", 0.1323, 0.8252, 0.69], ["N", 0.6344, 0.6179, 0.2323], ["Sc", 0.4957, 0.8921, 0.666], ["Nd", 0.3967, 0.9429, 0.8023], ["O", 0.0824, 0.345, 0.5004], ["O", 0.0379, 0.7907, 0.442], ["O", 0.7865, 0.1753, 0.5291], ["Sc", 0.3353, 0.4891, 0.3846], ["N", 0.3112, 0.2986, 0.3976], ["Nd", 0.3904, 0.3386, 0.8326], ["O", 0.4837, 0.5256, 0.8891], ["O", 0.8967, 0.9553, 0.2466], ["O", 0.891, 0.3006, 0.2847], ["O", 0.8903, 0.5713, 0.5311], ["O", 0.0605, 0.1929, 0.3045], ["O", 0.264, 0.7888, 0.882], ["O", 0.1587, 0.188, 0.7897], ["Nd", 0.8143, 0.0809, 0.3139], ["Sc", 0.1057, 0.3328, 0.8101], ["Nd", 0.5285, 0.3562, 0.4], ["O", 0.3145, 0.4699, 0.792], ["N", 0.5999, 0.4894, 0.7915], ["Sc", 0.034, 0.2351, 0.5685], ["O", 0.0656, 0.4413, 0.5918], ["Nd", 0.2899, 0.0569, 0.4542], ["Nd", 0.668, 0.3081, 0.5119], ["O", 0.7679, 0.8276, 0.8177], ["Nd", 0.9844, 0.9422, 0.7745], ["O", 0.2958, 0.2147, 0.2451], ["O", 0.3428, 0.8551, 0.7233], ["O", 0.2409, 0.3139, 0.5678], ["Nd", 0.6846, 0.7896, 0.3951], ["O", 0.2299, 0.9793, 0.535], ["O", 0.546, 0.0933, 0.666], ["Nd", 0.597, 0.5808, 0.5204], ["O", 0.1698, 0.7031, 0.3301], ["Nd", 0.9089, 0.2311, 0.4414], ["O", 0.9152, 0.4373, 0.4591], ["Nd", 0.0233, 0.7961, 0.3524], ["O", 0.0188, 0.3046, 0.7431], ["Nd", 0.858, 0.9529, 0.6502], ["Nd", 0.3015, 0.5585, 0.5964], ["N", 0.2129, 0.6702, 0.5081], ["Sc", 0.8088, 0.1679, 0.7634], ["Nd", 0.7993, 0.4195, 0.3121], ["Nd", 0.7033, 0.9216, 0.5344], ["O", 0.1607, 0.0368, 0.3442], ["O", 0.1395, 0.5512, 0.8209], ["O", 0.5951, 0.9064, 0.3477], ["Sc", 0.0316, 0.4975, 0.5248], ["O", 0.0491, 0.5956, 0.71], ["O", 0.9942, 0.1962, 0.6444], ["O", 0.7808, 0.7522, 0.5836], ["O", 0.5385, 0.7553, 0.7117], ["O", 0.8944, 0.6191, 0.842], ["O", 0.7694, 0.7724, 0.4754], ["O", 0.4488, 0.7663, 0.8117], ["O", 0.5737, 0.8964, 0.4571], ["Sc", 0.0876, 0.691, 0.8371], ["O", 0.4199, 0.2896, 0.6774], ["O", 0.5332, 0.1688, 0.4425], ["Sc", 0.8722, 0.5967, 0.4542], ["O", 0.1432, 0.8483, 0.7918], ["Nd", 0.1472, 0.7197, 0.2448], ["O", 0.5223, 0.1351, 0.5617], ["Sc", 0.112, 0.1631, 0.3811], ["Nd", 0.4682, 0.4544, 0.2819], ["O", 0.6905, 0.4956, 0.6853], ["O", 0.8239, 0.7876, 0.3338], ["Nd", 0.8288, 0.5432, 0.7554], ["Sc", 0.6392, 0.8609, 0.775], ["O", 0.5999, 0.4259, 0.5739], ["N", 0.2932, 0.4873, 0.6773], ["O", 0.0994, 0.4941, 0.2335], ["Nd", 0.3857, 0.2215, 0.5852], ["Nd", 0.3387, 0.605, 0.8692], ["H", 0.4617, 0.9061, 0.2409], ["H", 0.3174, 0.2115, 0.2097], ["H", 0.6025, 0.655, 0.2031], ["H", 0.0072, 0.4239, 0.2266], ["H", 0.1438, 0.2976, 0.9102], ["H", 0.2808, 0.8497, 0.91], ["H", 0.5494, 0.2185, 0.826], ["H", 0.8542, 0.1698, 0.8646]]}, "definitions": "The barrier for holes is the channel's valence edge less the insulator's, and that for electrons is the insulator's conduction edge less the channel's. By our own rule, the glass's valence edge passes over one filled level for every 20 anions, which in oxides usually puts it 0.2 to 0.7 eV under the highest, and with nitrogen can put it further. Its conduction edge passes over up to as many empty levels that are spread over fewer than ten atoms.", "run_times": ["r²SCAN and HSE06 on the channel in our DFT code, 2 runs (3 to 12 atoms): 24 to 45 s each on 16 vCPUs (AMD EPYC, Intel Xeon).", "melt, quench and vibrations of the glass with PET-MAD, 6 runs (97 atoms): 1,267 to 1,972 s each on 4 vCPUs (AMD EPYC, Intel Xeon).", "r²SCAN relaxation of the glass in our DFT code, 6 runs (97 atoms): 132 to 431 s each on 16 vCPUs (AMD EPYC, Intel Xeon).", "levels of the glass in our DFT code, once with HSE06 and twice with dielectric-dependent PBE0, 6 runs (97 atoms): 214 to 606 s each on 16 vCPUs (AMD EPYC, Intel Xeon).", "melt and quench of the film with PET-MAD, 16 runs (133 atoms): 885 to 2,456 s each on 4 vCPUs (AMD EPYC, Intel Xeon).", "relaxation of the sheet on the film with PET-MAD and D3, 16 runs (169 atoms): 259 to 741 s each on 4 vCPUs (AMD EPYC, Intel Xeon).", "r²SCAN+rVV10 relaxation of the stack in our DFT code, 15 runs (169 atoms): 97 to 375 s each on 16 vCPUs (AMD EPYC, Intel Xeon).", "r²SCAN+rVV10 relaxation of the stack in our DFT code, with no result as it stopped with an error, 2 runs: 35 to 36 s each on 16 vCPUs (AMD EPYC)."]}